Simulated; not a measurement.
{"formula": "YRh", "space_group": "Pm-3m", "property": "relaxed structure and ground state", "method": {"name": "optB86b-vdW", "program": "VASP 6.6.1", "in_general": "The crystal is relaxed with density functional theory in VASP, a plane-wave PAW code, using optB86b-vdW, a nonlocal van der Waals functional, with spin. DFT starts from a learned potential's guess (PET-MAD or PET-OMat) where that lies near the starting structure, and from the starting structure too where the guess goes far. A few collinear magnetic orders are tried wherever a moment survives, and the relaxation keeps the starting symmetry unless such an order lowers it. All this is at 0 K, for perfectly ordered crystals, without zero-point energy, spin–orbit coupling or a Hubbard U. VASP gives the energies, forces and stresses, and our own optimiser moves the atoms and the cell, with the stress corrected for the finite cutoff."}, "structure": {"cell": {"a": 3.404}, "sites": [["Y", "1a", 0, 0, 0], ["Rh", "1b", 0.5, 0.5, 0.5]], "relaxed_in": "optB86b-vdW", "starting_structure": "a measured one from the Crystallography Open Database", "before_relaxation": {"space_group": "Pm-3m", "cell": {"a": 3.407}, "sites": [["Y", "1a", 0, 0, 0], ["Rh", "1b", 0.5, 0.5, 0.5]]}}, "values": {"volume_Å3_per_atom": 19.72, "density_g_per_cm3": 8.08, "formation_energy_eV_per_atom": -0.859, "band_gap_eV": 0.0, "magnetic_order": "none"}, "measured": ["Measured at an unlisted temperature: a = 3.407 Å (Dwight et al., Acta Crystallographica 18, 835, 1965; COD 2310893). The relaxed volume is 0.3% smaller."], "notes_on_the_results": {"notes": ["Relaxed YRh: space group Pm-3m, 2 atoms in the primitive cell, 19.72 Å³ per atom, 8.08 g/cm³", "Neighbours: Y has 8 Rh at 2.95 Å and 6 Y at 3.40 Å. Rh has 8 Y at 2.95 Å and 6 Rh at 3.40 Å.", "Formation energy: −0.859 eV per atom, from hcp Y (space group P6_3/mmc) and fcc Rh (space group Fm-3m).", "Magnetism: no moments. No lower state came from starting with parallel spins.", "Band gap (optB86b-vdW): none, so it is a metal. The density of states at the Fermi level, averaged over about 0.1 eV, is 0.48 per eV per atom."]}, "run_times": {"this_calculation": ["VASP, optB86b-vdW single point, 3 runs (2 atoms, light settings): from 15 s (11×11×11 k-mesh) to 21 s (108 k-points, spin-polarised) on 16 vCPUs, summing to 56 s.", "The learned potential PET-OMat, finite-difference Hessian to precondition DFT's relaxation, 2 runs (2 atoms): 9 to 11 s each on 4 vCPUs (Intel Xeon).", "VASP, optB86b-vdW relaxation, 2 runs (2 atoms, 3 steps): 44 s (1,372 k-points) and 50 s (2,916 k-points) on 16 vCPUs.", "VASP, optB86b-vdW single point with band energies (2 atoms, 1,024 k-points, bands at 118 k-points): 27 s on 16 vCPUs (Intel Xeon).", "Together these used 49 vCPU-minutes."]}}